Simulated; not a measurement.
{"formula": "Ca2MgPd4Si3", "space_group": "P-4m2", "property": "optical response and colour of a metal", "method": {"name": "r²SCAN", "program": "dft", "known_error": "In our tests on 21 metals, its reflectance near 633 nm missed the measured one by 4 percentage points in the median, but by 19 to 28 in copper, TiN and AuAl₂, and in an earlier test by 38 in VN."}, "notes": ["The spectrum is that of independent particles, without local fields or spin–orbit coupling. The free electrons' damping isn't calculated, but taken as 0.1 eV. The transitions between bands are smeared by 0.1 eV, and their lifetimes, which would smooth peaks and dips, are left out.", "A reflectance is a flat surface's at normal incidence, and the colour is that of its mirror reflection in daylight. They and ε are means over polarisations. The film is free-standing and has that mean ε, and the sunlight is AM1.5G. The sphere is far smaller than the wavelength, and a value for a range is a mean over photon energy.", "The lowest plasmon is taken as the first energy at which ε₁ rises through zero with an ε₂ under 2, or under 5 if that zero is sharp. The strongest peak of energy loss can lie far higher. Over 8 eV ε₁ often grazes zero, so the plasmon can be many eV wide, and another zero could have counted. Its energy hasn't been tested against measurement."], "values": {"unscreened_plasma_energy_of_free_electrons_eV": 4.89, "least_unscreened_plasma_energy_over_polarisations_eV": 4.29, "polarisation_of_plasmon_and_onset": "across c", "lowest_plasmon_eV": 13.17, "interband_onset_eV": null, "reflectance_percent": {"450 nm": 47, "550 nm": 66, "633 nm": 66, "650 nm": 66}, "permittivity_at_633_nm": {"ε1": -10, "ε2": 11}, "interband_ε2": {"0.5 eV": 71, "0.75 eV": 51, "1 eV": 32, "1.25 eV": 21, "1.5 eV": 18, "2 eV": 10, "3 eV": 6.0, "5 eV": 5.2}, "plasmonic_quality_−ε1/ε2_at_633_nm": 0.92, "colour_CIELAB": {"L*": 84, "a*": -3, "b*": 15, "C*": 16}, "sunlight_absorbed_by_an_opaque_piece_percent": 32, "daylight_through_a_10_nm_film_percent": 43, "width_of_hyperbolic_range_eV": 0.0, "absorption_of_a_small_sphere_in_water_um2_per_um3": {"400 to 700 nm": 34, "700 to 1350 nm": 5.4}, "mean_interband_ε2_from_800_to_2500_nm": 35}, "structure": {"cell": {"a": 4.207, "c": 10.225}, "sites": [["Ca", "2g", 0, 0.5, 0.2571], ["Mg", "1a", 0, 0, 0], ["Pd", "1c", 0.5, 0.5, 0.5], ["Pd", "1d", 0, 0, 0.5], ["Pd", "2g", 0, 0.5, 0.8567], ["Si", "1b", 0.5, 0.5, 0], ["Si", "2g", 0, 0.5, 0.6236]], "relaxed_in": "r²SCAN", "starting_structure": "a calculated one from the Alexandria database"}, "ground_state": {"method": "r²SCAN", "program": "dft", "energy_above_hull_meV_per_atom": 39, "magnetic_order": "none"}, "notes_on_the_results": {"notes": ["The free electrons' plasma energy is 4.89 eV (5.2 across c and 4.3 along c). The plasmon is given for light polarised across c, where the crystal conducts best. That polarisation's ε₁ first rises through zero at 2.82 eV, but with an ε₂ of 6.9 that is too damped to count as a plasmon. The lowest zero that is sharp, or has little loss, is the plasmon at 13.17 eV. By axis, the lowest plasmons are: none under 8 eV (a zero at 2.82 eV is too damped) across c and 3.21 eV along c.", "Up to 8 eV, the mean ε₂ of the transitions between bands has a local peak of 6.3 at 3.4 eV. For light polarised across c, the ε₂ of the transitions between bands is already over 1 at 0.3 eV, the lowest energy that is looked at, so no onset is given. A clear window, in which it stays under 1 just above the plasmon, is looked for only where the plasmon lies under 5 eV.", "At 633 nm, by axis, ε is −5.8 + 12i across c and −19 + 8.0i along c. Depending on the polarisation, it reflects 57% across c and 84% along c, a contrast of 27 points.", "Between 0.5 and 5 eV, a small sphere of it in water absorbs with its most prominent peak at 2.88 eV, where its cross-section for each volume is 61 μm² per μm³ and ε is −3.4 + 2.6i for the polarisation that absorbs most. The sphere's plasmon needs ε₁ near −3.5 and a small ε₂.", "From 5.16 eV to 6.14 eV, ε₁ is negative for one polarisation and positive for another, and that is the widest of several such stretches. But to count as hyperbolic it has to be larger in size than ε₂ in both, and no such range is 0.05 eV wide. Within that stretch it comes nearest at 5.53 eV, where ε is 0.80 + 5.4i across c and −0.85 + 5.8i along c."]}, "run_times": {"this_property": ["r²SCAN single point with independent-particle optics (10 atoms, 300 k-points, 75-point k-mesh for the optics, 145 bands, k·p interpolation between the k-points): 80 s on 4 vCPUs (AMD EPYC)."]}}